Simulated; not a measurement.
{"formula": "Sr2CuAg3", "space_group": "Fmmm", "property": "orbital make-up of the electronic states", "method": {"name": "r²SCAN, with Löwdin's projections of the states", "program": "our DFT code", "known_error": "In our tests on 61 crystals, our DFT code and VASP agreed within 0.05 eV on a centre and 1 point on a share nine times in ten, but another choice of orbitals often changes a share by 10 to 60% of itself, and typically moves a centre by 0.1 eV, or by 0.3 for an early metal's d and 0.7 for a metal's p."}, "notes": ["Our DFT code projects the states on free atoms' orbitals, made orthogonal by Löwdin's method, and our own script averages over energy, so counts and shares are approximate.", "A shell's centre is the mean energy of the middle 80% of its filled states, over all its element's atoms, and its marks are the means around their 10% and 90% points. Its count includes its share of the bonds, so a formally empty shell has one too.", "Energies are from the Fermi level, and states are counted down to −12 eV. A shell may have gaps between its marks, so its centre is a mean and needn't be a level. Weight in a distant band can pull a mark far out, and the centre too.", "Densities of states are of both spins, and are converged to about 5%, except beside narrow peaks and in dips. Those at the Fermi level are averaged over about 0.1 eV, so beside a steep edge they take in its tail.", "The empty d shell of Sr is projected on for the shares, and not for the counts.", "The d shell of Sr is wide enough to take in part of the neighbours' states, so its weight at the Fermi level can be too high."], "caution": "Some of these results are doubtful; see the notes after them.", "values": {"filled_shells": {"Cu 3d": {"electrons_per_atom": 9.9, "centre_eV": -2.57, "lower_mark_eV": -3.3, "upper_mark_eV": -2.3}, "Ag 4d": {"electrons_per_atom": 9.9, "centre_eV": -5.07, "lower_mark_eV": -5.7, "upper_mark_eV": -4.2}}, "states_at_the_fermi_level_per_eV_per_atom": 0.36, "mean_states_per_eV_per_atom_in_ranges_from_the_fermi_level": {"−1.5 to 0 eV": 0.3, "−0.3 to 0 eV": 0.31, "0 to 0.3 eV": 0.42, "0 to 1.5 eV": 0.6}, "shares_at_the_fermi_level_percent": {"Sr 4d": 40, "Ag 4d": 4, "Cu 3d": 2, "the rest": 54}, "states_at_the_fermi_level_per_eV_per_atom_of_its_element": {"Sr 4d": 0.42, "Cu 3d": 0.051, "Ag 4d": 0.026}}, "structure": {"cell": {"a": 8.251, "b": 9.272, "c": 16.038}, "sites": [["Sr", "8f", 0.25, 0.25, 0.25], ["Sr", "8g", 0.2492, 0, 0], ["Cu", "8i", 0, 0, 0.3336], ["Ag", "8i", 0, 0, 0.1721], ["Ag", "16m", 0, 0.2419, 0.4139]], "relaxed_in": "r²SCAN", "starting_structure": "a calculated one from the Alexandria database"}, "ground_state": {"method": "r²SCAN", "program": "our DFT code", "energy_above_hull_meV_per_atom": 39, "magnetic_order": "none"}, "notes_on_the_results": {"notes": ["Within 1.5 eV of the Fermi level the density of states, per eV and atom and averaged over about 0.1 eV, is highest (0.73) at +1.35 eV. Within 1.5 eV of the Fermi level it is lowest (0.25) at −1.45 eV.", "The rest of the states lies in shells that aren't named, such as most elements' outer s, or in no orbital, as between the atoms. At the Fermi level it is so large that the named shells are a poor description. Most metals' empty p shells aren't projected on, so their neighbours' counts and shares take in part of that weight."]}, "run_times": {"this_property": ["Our DFT code, r²SCAN single point with density of states, 2 runs (12 atoms, 6×6×6 k-mesh, 12×12×12 k-mesh for the density of states): 64 to 71 s each on 16 vCPUs (AMD EPYC).", "Of these, the runs added for the analysis of the shells (methods run: r²SCAN) used 19 vCPU-minutes.", "Of these, the runs added for the analysis of the Fermi level (methods run: r²SCAN) used 17 vCPU-minutes.", "A calculation may also rest on runs that weren't added for it."]}}